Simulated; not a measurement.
{"series": "A molecule breaks one of a surface atom's bonds (the etchant: H₂O₂; the proton's relay: none; the surface: Si₀.₅Ge₀.₅(100)-(2×1), with one H on each dimer atom; the site: 6; the atom's end groups: H; the atom's bonds to the solid: 3; the kind of bond: one to the solid)", "what_changes": "the bond", "about": "These values are gathered from the members' own records, and the series may have further members that aren't given here. A pair of members is compared in the methods that have both. The methods disagree on it if two put it in opposite orders, each by more than any stated margin, and it's otherwise too close to tell if one is within that margin. Signs are counted likewise. A percentage is null where the mean size is within the margin. Agreement between methods doesn't show that they're right.", "quantities": [{"quantity": "the reaction energy, in eV", "methods_and_checks": ["Plane-wave PAW DFT on slabs in VASP 6.6.1, with no zero-point terms. A learned potential proposed the structures, r²SCAN+rVV10 converged them, and any other method is a single point on those. Where 17 saddles from the same search were set against experiments, mostly for small molecules on silicon and metals, r²SCAN+rVV10's energy from the gas was off by 0.38 eV on average (70% of their mean size), and too low in 16. Against seven measured activation energies of eliminations from silanes, halodisilanes and germanes in the gas, r²SCAN+rVV10 with zero-point terms was off by 0.18 eV on average (8%), and missed our mark on the changes between like reactions (0.28 eV off, or about 100% of their mean size). On those molecules ωB97M-V (7%) and CCSD(T) (5%) met our marks. The highest step of one atom's removal didn't predict the measured activation energies of eight whole etches of Si and SiO₂, and missed our mark. Three of those, all by halogens or their atoms, had a stage for which no path to a stable product was found, and the other five were off by 0.8 eV on average (about 80%). These checks, and any counts of repeated searches, are from calculations in our DFT code, another code. The quickest 26 of 28 steps that were searched afresh in both codes had the same sort of outcome, though in one a search found only a part of the path. Their r²SCAN+rVV10 barriers and other energies differed by a mean 0.018 eV (under 2%), and by at most 0.05 eV but for two reaction energies (0.13 and 0.28 eV), whose searches probably found different products. The other 2 weren't compared. RPBE has no dispersion term, so can put a state that dispersion binds, as it does a large adsorbed molecule, far too high. The methods' agreement is therefore also counted without it."], "members": [{"member": "to *GeH (a dimer bond)", "note": "Its own record lists a doubt. A search for the etchant's first reaction there has a record of its own.", "r²SCAN+rVV10": -4.68, "HSE06-D3(BJ)": -4.55, "rev-vdW-DF2": -4.41, "RPBE": -3.83}, {"member": "to *Si (a back bond)", "note": "Its own record lists a doubt. A search for the etchant's first reaction there has a record of its own.", "r²SCAN+rVV10": -4.27, "HSE06-D3(BJ)": -4.08, "rev-vdW-DF2": -3.98, "RPBE": -3.29}], "agreement": {"margin": 0.03, "all methods but RPBE": {"on_each_member's_sign": {"agree": 2, "disagree": 0}, "on_each_pair's_order": {"agree": 1, "disagree": 0}}, "all methods": {"on_each_member's_sign": {"agree": 2, "disagree": 0}, "on_each_pair's_order": {"agree": 1, "disagree": 0}}, "HSE06-D3(BJ) against r²SCAN+rVV10": {"on_each_member's_sign": {"agree": 2, "disagree": 0}, "on_each_pair's_order": {"agree": 1, "disagree": 0}, "mean_difference": 0.16, "mean_absolute_difference_as_percent_of_the_mean_size": 3.6, "mean_absolute_difference_in_changes_between_members_as_percent_of_their_mean_size": 14.6}, "rev-vdW-DF2 against r²SCAN+rVV10": {"on_each_member's_sign": {"agree": 2, "disagree": 0}, "on_each_pair's_order": {"agree": 1, "disagree": 0}, "mean_difference": 0.28, "mean_absolute_difference_as_percent_of_the_mean_size": 6.3, "mean_absolute_difference_in_changes_between_members_as_percent_of_their_mean_size": 4.9}, "RPBE against r²SCAN+rVV10": {"on_each_member's_sign": {"agree": 2, "disagree": 0}, "on_each_pair's_order": {"agree": 1, "disagree": 0}, "mean_difference": 0.915, "mean_absolute_difference_as_percent_of_the_mean_size": 20.4, "mean_absolute_difference_in_changes_between_members_as_percent_of_their_mean_size": 31.7}}}]}